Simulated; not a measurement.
{"formula": "C28H26CuN4O6", "space_group": "P-1", "property": "orbital make-up of the electronic states", "method": {"name": "r²SCAN+rVV10, with Löwdin's projections of the states", "program": "our DFT code", "known_error": "In our tests on 61 crystals, our DFT code and VASP agreed within 0.05 eV on a centre and 1 point on a share nine times in ten, but another choice of orbitals often changes a share by 10 to 60% of itself, and typically moves a centre by 0.1 eV, or by 0.3 for an early metal's d and 0.7 for a metal's p."}, "notes": ["Our DFT code projects the states on free atoms' orbitals, made orthogonal by Löwdin's method, and our own script averages over energy, so counts and shares are approximate.", "A shell's centre is the mean energy of the middle 80% of its filled states, over all its element's atoms, and its marks are the means around their 10% and 90% points. Its count includes its share of the bonds, so a formally empty shell has one too.", "Energies are from the valence-band top, and states are counted down to −12 eV. A shell may have gaps between its marks, so its centre is a mean and needn't be a level. Weight in a distant band can pull a mark far out, and the centre too.", "The shares of the highest filled and the lowest empty state are means over any states that are degenerate with them. Those within 0.3 eV can differ, since a flatter band nearby can outweigh that state.", "The rest of the states lies in shells that aren't named, such as most elements' outer s, or in no orbital, as between the atoms. Most metals' empty p shells aren't projected on, so their neighbours' counts and shares take in part of that weight.", "The remaining notes are on the crystal's structure and ground state.", "r²SCAN binds monovalent Cu in oxides too weakly against divalent Cu and the metal, by about 0.1 eV for each Cu atom in our test against measurement. So it makes Cu₂O unstable against CuO and Cu, though the real one is stable.", "Without a U, the gap in r²SCAN+rVV10 of a compound with moments on an open d shell can be several times too narrow.", "r²SCAN+rVV10 can choose the wrong magnetic order, or give one to a crystal that really has none."], "caution": "Some of these results are doubtful; see the notes after them.", "structure": {"cell": {"a": 7.737, "b": 8.908, "c": 9.396, "alpha": 72.68, "beta": 77.29, "gamma": 81.19}, "sites": [["N", "2i", 0.2425, 0.0656, 0.8923], ["N", "2i", 0.2402, 0.8094, 0.3025], ["H", "2i", 0.0134, 0.3485, 0.7066], ["H", "2i", 0.092, 0.1799, 0.3114], ["H", "2i", 0.0515, 0.5522, 0.847], ["H", "2i", 0.1933, 0.758, 0.2365], ["H", "2i", 0.2348, 0.6565, 0.745], ["H", "2i", 0.2596, 0.4943, 0.9098], ["H", "2i", 0.2596, 0.9556, 0.7236], ["H", "2i", 0.2521, 0.1872, 0.0453], ["H", "2i", 0.2897, 0.4729, 0.609], ["H", "2i", 0.3747, 0.3095, 0.2114], ["H", "2i", 0.471, 0.4585, 0.3594], ["H", "2i", 0.4436, 0.7335, 0.0702], ["H", "2i", 0.4359, 0.9802, 0.4014], ["Cu", "1a", 0, 0, 0], ["C", "2i", 0.0344, 0.2538, 0.5148], ["C", "2i", 0.0912, 0.3358, 0.5992], ["C", "2i", 0.1387, 0.2433, 0.3756], ["C", "2i", 0.1232, 0.7093, 0.9539], ["C", "2i", 0.1391, 0.8162, 0.4416], ["C", "2i", 0.1718, 0.5941, 0.859], ["C", "2i", 0.2487, 0.4076, 0.5435], ["C", "2i", 0.2953, 0.3161, 0.3204], ["C", "2i", 0.3302, 0.0221, 0.7682], ["C", "2i", 0.326, 0.153, 0.9461], ["C", "2i", 0.3503, 0.3991, 0.404], ["C", "2i", 0.4118, 0.8516, 0.2455], ["C", "2i", 0.5006, 0.0593, 0.6969], ["C", "2i", 0.4945, 0.197, 0.8815], ["O", "2i", 0.0316, 0.8373, 0.8966], ["O", "2i", 0.1729, 0.6795, 0.0774], ["O", "2i", 0.1914, 0.8718, 0.5272]], "relaxed_in": "r²SCAN+rVV10", "starting_structure": "a measured one from the Crystallography Open Database"}, "values": {"filled_shells": {"N 2p": {"electrons_per_atom": 3.5, "centre_eV": -5.58, "lower_mark_eV": -10.3, "upper_mark_eV": -1.2}, "H 1s": {"electrons_per_atom": 0.7, "centre_eV": -6.11, "lower_mark_eV": -9.9, "upper_mark_eV": -3.5}, "Cu 3d": {"electrons_per_atom": 9.3, "centre_eV": -2.34, "lower_mark_eV": -4.5, "upper_mark_eV": -1.2}, "C 2p": {"electrons_per_atom": 2.7, "centre_eV": -5.21, "lower_mark_eV": -9.4, "upper_mark_eV": -1.5}, "O 2p": {"electrons_per_atom": 4.7, "centre_eV": -3.62, "lower_mark_eV": -7.5, "upper_mark_eV": -1.1}}, "shares_within_0.3_eV_of_the_valence_band_top_percent": {"O 2p": 33, "Cu 3d": 31, "N 2p": 18, "C 2p": 7, "H 1s": 2, "the rest": 9}, "shares_within_0.3_eV_of_the_conduction_band_bottom_percent": {"Cu 3d": 56, "O 2p": 19, "N 2p": 12, "C 2p": 4, "H 1s": 2, "the rest": 8}, "shares_of_the_highest_filled_state_percent": {"O 2p": 33, "Cu 3d": 31, "N 2p": 18, "C 2p": 7, "H 1s": 2, "the rest": 8}, "shares_of_the_lowest_empty_state_percent": {"Cu 3d": 56, "O 2p": 18, "N 2p": 12, "C 2p": 4, "H 1s": 1, "the rest": 8}, "other_spins_edge_below_the_valence_band_top_eV": 0.79, "other_spins_edge_above_the_conduction_band_bottom_eV": 0.79, "top_and_bottom_have_opposite_spins": true}, "ground_state": {"method": "r²SCAN+rVV10", "program": "our DFT code", "energy_above_hull_meV_per_atom": 180, "magnetic_order": "ferromagnetic", "kind_of_order_is_decided_in_this_method": false}, "notes_on_the_results": {"notes": ["What a shell has below the lowest energy that is counted, as in the 2s bands of N, O and F, is left out, so its count can be short. That limit may run through a band here, so the marks and centres of N 2p may depend on it.", "The remaining notes are on the crystal's structure and ground state.", "Its volume ends 7% smaller than in the measured structure from which it began. The calculation leaves out thermal and zero-point expansion.", "The magnetic order is undecided, since the lowest states are too close to rank with confidence. The spins lie 7.7 Å or more apart and hardly couple, so they would be paramagnetic at all but the lowest temperatures."]}, "run_times": {"this_property": ["Our DFT code, r²SCAN+rVV10 single point with density of states (65 atoms, 36 k-points, 392-point k-mesh for the density of states, spin-polarised): 9.3 min on 16 vCPUs (Intel Xeon)."]}}